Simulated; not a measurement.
{"formula": "Hf2Fe2Co5", "space_group": "Fmmm", "property": "plasma frequency and Fermi velocity", "method": {"name": "r²SCAN", "program": "The DFT code and BoltzTraP2 26.3.1", "known_error": "In our tests on 28 metals, its plasma frequencies missed the measured ones by 13% in the median and were mostly too high, most of all in the magnets Fe and FeSn, at 1.7 and 2.6 times the measured."}, "notes": ["BoltzTraP2 interpolated the bands from 828 irreducible k-points. The sums over the Fermi surface are at 300 K, without spin–orbit coupling. The plasma frequency is Drude's, unscreened. All electrons are taken to have one mean free path λ, which isn't calculated. Correlations that make electrons heavier are left out.", "These are the figures of the magnetic order that is given, and can change much with that order.", "The remaining notes are on the crystal's structure and ground state.", "r²SCAN puts the magnetic metals Cr, Fe and Co too low in energy beside many of their compounds, so one that has been made can seem unstable, most of all where that element is among its competing phases.", "r²SCAN can give a metal moments that are too large, or that the real one lacks, and can choose the wrong order."], "structure": {"cell": {"a": 4.612, "b": 8.494, "c": 12.046}, "sites": [["Hf", "8i", 0, 0, 0.3627], ["Fe", "8e", 0.25, 0.25, 0], ["Co", "4a", 0, 0, 0], ["Co", "16m", 0, 0.168, 0.173]], "relaxed_in": "r²SCAN", "starting_structure": "a calculated one, made by putting other elements into a structure from the Materials Project or the Crystallography Open Database and relaxing it with the learned potential PET-OMat"}, "values": {"plasma_frequency_eV": 3.14, "rms_fermi_velocity_1e5_m_per_s": 2.65, "resistivity_times_mean_free_path_1e-16_ohm_m2": 16.6, "lowest_plasma_frequency_eV": 2.3, "highest_plasma_frequency_eV": 3.53, "resistivity_times_mean_free_path_along_best_axis_1e-16_ohm_m2": 14.5, "resistivity_times_mean_free_path_along_worst_axis_1e-16_ohm_m2": 22.6, "spin_polarisation_of_current_percent": 59}, "ground_state": {"method": "r²SCAN", "program": "dft", "energy_above_hull_meV_per_atom": 93, "magnetic_order": "ferromagnetic"}, "notes_on_the_results": {"notes": ["The plasma frequency is 3.53 eV along c, 3.45 along a and 2.30 along b, with a root mean square of 3.14.", "The resistivity times λ is 14.5 × 10⁻¹⁶ Ω m² along a, 14.9 along c and 22.6 along b, with a harmonic mean of 16.6.", "The mean plasma frequency is 2.80 eV for the majority spin and 1.42 eV for the minority spin, which add in squares. In these sums the two spins have 0.21 and 0.49 states per eV and atom, with root-mean-square velocities of 4.28 and 1.44 × 10⁵ m/s. With one relaxation time, the current's spin polarisation is 59%, in favour of the majority spin.", "The remaining notes are on the crystal's structure and ground state.", "The crystal's relaxation began in space group C2/m with 9 atoms in the primitive cell, and ended within 0.03 Å of the higher symmetry of space group Fmmm."]}, "run_times": {"this_property": ["r²SCAN single point with band energies, 6 runs (9 atoms, 768 k-points, spin-polarised): from 22 s (bands at 120 k-points) to 47 s (bands at 414 k-points) on 16 vCPUs (AMD EPYC), summing to 3.5 min.", "BoltzTraP2, band interpolation and Boltzmann transport, 3 runs (9 atoms): from 7 s (13 bands, 120 irreducible k-points) to 16 s (14 bands, 828 irreducible k-points) on 4 vCPUs (AMD EPYC), summing to 32 s.", "Together these used 59 vCPU-minutes."]}}